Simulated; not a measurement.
{"formula": "NaZnF3", "space_group": "Pnma", "property": "Seebeck coefficient against doping and temperature", "of": {"carriers": "electrons"}, "method": {"name": "Boltzmann equation at a constant relaxation time, on HSE06's bands with spin–orbit coupling, as our own script fitted them to its levels and r²SCAN's", "program": "The DFT code and BoltzTraP2 26.3.1", "known_error": "In our only tests with gaps over 1 eV in r²SCAN, on three oxides and TiCoSb, whose gaps reach 2.2 eV, it fell short of all 14 measured coefficients, typically by a third."}, "notes": ["BoltzTraP2 interpolated the bands from 197 k-points that symmetry leaves distinct, and misses further points near the edges by about 2 meV.", "Each mass is that of one parabolic band with as many electrons and the same conductivity or Seebeck coefficient.", "The values without an axis are for grains of all orientations side by side.", "While one sign of carrier conducts, the coefficient depends on how the relaxation time changes with energy, and not on its length. The second set of values has scattering in proportion to the density of states, which in doped crystals missed measurements by more, nearly always falling short, and sometimes had the wrong sign.", "The highest power factor is sought among the dopings of 10¹⁷ to 10²¹ per cm³ that give the coefficient the carriers' own sign, and leave the Fermi level within 0.5 eV of the gap.", "Doping only moves the Fermi level in the static crystal's bands, which is crude at 10²¹ per cm³. Phonon drag and polarons are left out, and whether the crystal can be so doped or so heated isn't calculated.", "The remaining notes are on the crystal's structure and ground state.", "The gap of a halide in r²SCAN is typically 25 to 35% too narrow, by our tests."], "caution": "Some of these results are doubtful; see the notes after them.", "values": {"net_doping_per_cm3": [1e+18, 1e+19, 1e+20, 1e+21], "seebeck_coefficient_microvolt_per_K": {"300 K": [-403, -212, -68, null], "600 K": [-493, -298, -124, null], "900 K": [-546, -349, -165, null]}, "seebeck_coefficient_with_scattering_by_density_of_states_microvolt_per_K": {"300 K": [-356, -171, -45, null], "600 K": [-446, -253, -90, null], "900 K": [-499, -303, -126, null]}, "seebeck_coefficient_by_axis_microvolt_per_K": {"a": {"300 K": [-404, -213, -68, null], "600 K": [-493, -297, -123, null], "900 K": [-546, -349, -165, null]}, "b": {"300 K": [-403, -212, -68, null], "600 K": [-493, -298, -124, null], "900 K": [-546, -349, -165, null]}, "c": {"300 K": [-404, -212, -68, null], "600 K": [-493, -297, -123, null], "900 K": [-546, -349, -165, null]}}, "conductivity_over_relaxation_time_1e18_per_ohm_m_s": {"300 K": [0.056, 0.56, 5.5, null], "600 K": [0.055, 0.55, 5.4, null], "900 K": [0.055, 0.55, 5.4, null]}, "conductivity_over_relaxation_time_by_axis_1e18_per_ohm_m_s": {"a": {"300 K": [0.057, 0.57, 5.5, null], "600 K": [0.056, 0.56, 5.5, null], "900 K": [0.055, 0.55, 5.4, null]}, "b": {"300 K": [0.056, 0.56, 5.5, null], "600 K": [0.055, 0.55, 5.5, null], "900 K": [0.055, 0.55, 5.4, null]}, "c": {"300 K": [0.056, 0.56, 5.4, null], "600 K": [0.055, 0.55, 5.4, null], "900 K": [0.054, 0.54, 5.3, null]}}, "fermi_level_above_the_conduction_band_bottom_eV": {"300 K": [-0.06, 0.01, 0.15, null], "600 K": [-0.17, -0.04, 0.14, null], "900 K": [-0.3, -0.11, 0.11, null]}, "conductivity_mass_in_electron_masses": {"300 K": [0.5, 0.5, 0.51, null], "600 K": [0.51, 0.51, 0.52, null], "900 K": [0.52, 0.52, 0.52, null]}, "seebeck_mass_in_electron_masses": {"300 K": [0.5, 0.5, 0.5, null], "600 K": [0.5, 0.5, 0.5, null], "900 K": [0.5, 0.5, 0.5, null]}, "highest_power_factor_over_relaxation_time_1e10_W_per_m_K2_s": {"300 K": 2.9, "600 K": 8.3, "900 K": 15}, "doping_at_that_power_factor_per_cm3": {"300 K": 3e+19, "600 K": 9e+19, "900 K": 2e+20}, "seebeck_coefficient_at_that_power_factor_microvolt_per_K": {"300 K": -129, "600 K": -131, "900 K": -133}, "gap_of_these_bands_eV": 6.38}, "structure": {"cell": {"a": 5.584, "b": 7.719, "c": 5.364}, "sites": [["Na", "4c", 0.0613, 0.25, 0.4821], ["Zn", "4a", 0, 0, 0], ["F", "4c", 0.4606, 0.25, 0.6087], ["F", "8d", 0.1997, 0.5568, 0.6954]], "relaxed_in": "r²SCAN", "starting_structure": "a measured one from the Crystallography Open Database"}, "ground_state": {"method": "r²SCAN", "program": "dft", "energy_above_hull_meV_per_atom": 0, "magnetic_order": "none"}, "notes_on_the_results": {"notes": ["The bands are r²SCAN's, corrected by a fit to HSE06's own levels at 38 k-points. Near the edges the fit misses a point that is left out of it by about 1 meV, on average.", "The bands have a gap of 6.38 eV, against a gap of 4.63 eV in r²SCAN with spin–orbit coupling.", "Within 0.3 eV of their bottom, the conduction bands have minima at Γ (one valley).", "A null Seebeck coefficient at one doping is where the Fermi level would lie over 0.5 eV beyond the gap, which wasn't calculated."]}, "run_times": {"this_property": ["r²SCAN+SOC single point with band energies, 5 runs (20 atoms, 36 k-points): from 13 s (bands at 8 k-points) to 33 s (bands at 78 k-points) on 16 vCPUs, summing to 1.8 min.", "Gaussian-process model of a hybrid's correction to the bands, 3 runs: 1 s each on 4 vCPUs (Intel Xeon), summing to 3 s.", "HSE06+SOC single point with band energies, 4 runs (20 atoms, 3×3×3 k-mesh, light settings): from 49 s (bands at 6 k-points) to 73 s (bands at 9 k-points) on 32 vCPUs (AMD EPYC), summing to 3.8 min.", "BoltzTraP2, band interpolation and Boltzmann transport (20 atoms, 10 bands, 197 irreducible k-points): 4 s on 4 vCPUs (Intel Xeon).", "BoltzTraP2, band interpolation and search for valleys (20 atoms, 10 bands, 197 irreducible k-points): 2 s on 4 vCPUs (Intel Xeon).", "Together these used 2.5 vCPU-hours."]}}